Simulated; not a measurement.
{"formula": "Rb2H(BH4)", "space_group": "Imm2", "property": "orbital make-up of the electronic states", "method": {"name": "r²SCAN, with Löwdin's projections of the states", "program": "our DFT code", "known_error": "In our tests on 61 crystals, our DFT code and VASP agreed within 0.05 eV on a centre and 1 point on a share nine times in ten, but another choice of orbitals often changes a share by 10 to 60% of itself, and typically moves a centre by 0.1 eV, or by 0.3 for an early metal's d and 0.7 for a metal's p."}, "notes": ["Our DFT code projects the states on free atoms' orbitals, made orthogonal by Löwdin's method, and our own script averages over energy, so counts and shares are approximate.", "A shell's centre is the mean energy of the middle 80% of its filled states, over all its element's atoms, and its marks are the means around their 10% and 90% points. Its count includes its share of the bonds, so a formally empty shell has one too.", "Energies are from the valence-band top, and states are counted down to −12 eV, or −17 for Rb 4p and B 2p. A shell may have gaps between its marks, so its centre is a mean and needn't be a level. Weight in a distant band can pull a mark far out, and the centre too.", "The shares of the highest filled and the lowest empty state are means over any states that are degenerate with them. Those within 0.3 eV can differ, since a flatter band nearby can outweigh that state.", "These states are calculated without spin–orbit coupling, which would split Rb 4p.", "The remaining notes are on the crystal's structure and ground state.", "The gap in r²SCAN is typically 20 to 30% too narrow, by our tests."], "caution": "Some of these results are doubtful; see the notes after them.", "structure": {"cell": {"a": 5.073, "b": 8.016, "c": 6.33}, "sites": [["Rb", "4d", 0, 0.229, 0], ["B", "2a", 0, 0, 0.4353], ["H", "2b", 0, 0.5, 0.3698], ["H", "4c", 0.1965, 0, 0.322], ["H", "4d", 0, 0.1247, 0.5452]], "relaxed_in": "r²SCAN", "starting_structure": "a calculated one from the Alexandria database"}, "values": {"filled_shells": {"Rb 4p": {"electrons_per_atom": 6.0, "centre_eV": -11.0, "lower_mark_eV": -11.3, "upper_mark_eV": -10.6}, "B 2p": {"electrons_per_atom": 2.9, "centre_eV": -3.53, "lower_mark_eV": -3.8, "upper_mark_eV": -3.4}, "H 1s": {"electrons_per_atom": 1.2, "centre_eV": -3.39, "lower_mark_eV": -8.8, "upper_mark_eV": -0.1}}, "shares_within_0.3_eV_of_the_valence_band_top_percent": {"H 1s": 81, "B 2p": 1, "the rest": 17}, "shares_within_0.3_eV_of_the_conduction_band_bottom_percent": {"B 2p": 12, "H 1s": 11, "the rest": 77}, "shares_of_the_highest_filled_state_percent": {"H 1s": 84, "the rest": 16}, "shares_of_the_lowest_empty_state_percent": {"B 2p": 10, "H 1s": 6, "the rest": 85}}, "ground_state": {"method": "r²SCAN", "program": "our DFT code", "energy_above_hull_meV_per_atom": 42, "magnetic_order": "none"}, "notes_on_the_results": {"notes": ["The highest energy at which Rb 4p holds most of the states is −10.65 eV, and the next band begins 1.70 eV above that.", "The rest of the states lies in shells that aren't named, such as most elements' outer s, or in no orbital, as between the atoms. At the conduction-band bottom it is so large that the named shells are a poor description. Most metals' empty p shells aren't projected on, so their neighbours' counts and shares take in part of that weight."]}, "run_times": {"this_property": ["Our DFT code, r²SCAN single point with density of states (8 atoms, 6×6×6 k-mesh, 13×13×13 k-mesh for the density of states): 21 s on 16 vCPUs (Intel Xeon)."]}}